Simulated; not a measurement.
{"formula": "CdV2O(PO4)2", "space_group": "Pnma", "property": "electric field gradients and quadrupole couplings", "method": {"name": "r²SCAN+U (U = 1 eV on V)", "program": "dft", "known_error": "In our tests on 74 crystals, none a known magnet or with a U, 83 quadrupole couplings lay typically 10% from the measured ones, but small ones can be far off, and in four salts with nearly degenerate d orbitals Fe's Mössbauer splittings were mostly 1.6 to 3 times too large."}, "notes": ["The gradients are for atoms at rest. Vzz is the tensor's principal value of largest size. A coupling is the size of eQVzz/h, for the isotope's tabulated quadrupole moment Q (Stone, IAEA, INDC(NDS)-0833, 2021). A site's number counts its element's sites in the structure's order.", "The gradients are those of the magnetic state, whose order, uneven filling of the orbitals or slight distortion can give a site a gradient or an asymmetry that the structure's symmetry forbids. Where it makes a site's atoms differ, the largest is given. An NQR line leaves out the hyperfine field of that order, which would split it.", "The remaining notes are on the crystal's structure and ground state.", "In our tests on oxides, the gap in r²SCAN with a U missed measured ones by 0.5 eV on average, and was about as often too wide as too narrow.", "r²SCAN+U can choose the wrong magnetic order, or give one to a crystal that really has none."], "caution": "Some of these results are doubtful; see the notes after them.", "structure": {"cell": {"a": 14.393, "b": 6.315, "c": 7.25}, "sites": [["Cd", "4c", 0.2217, 0.25, 0.1236], ["V", "4a", 0, 0, 0], ["V", "4c", 0.1223, 0.25, 0.6512], ["P", "4c", 0.3074, 0.25, 0.6093], ["P", "4c", 0.4319, 0.25, 0.1288], ["O", "4c", 0.0005, 0.25, 0.5248], ["O", "4c", 0.0504, 0.25, 0.8733], ["O", "4c", 0.2349, 0.25, 0.4519], ["O", "4c", 0.2473, 0.25, 0.786], ["O", "4c", 0.481, 0.25, 0.3184], ["O", "8d", 0.1315, 0.5486, 0.1035], ["O", "8d", 0.1355, 0.5593, 0.6235]], "relaxed_in": "r²SCAN+U (U = 1 eV on V)", "starting_structure": "a measured one from the Crystallography Open Database"}, "values": {"sites": {"Cd": {"Vzz_1e21_V_per_m2": 4.17, "asymmetry": 0.43}, "V1": {"Vzz_1e21_V_per_m2": 7.25, "asymmetry": 0.98, "isotope": "51V", "quadrupole_coupling_size_MHz": 9.12, "highest_NQR_line_MHz": 1.75}, "V2": {"Vzz_1e21_V_per_m2": -8.46, "asymmetry": 0.26, "Vzz_axis": "along a", "isotope": "51V", "quadrupole_coupling_size_MHz": 10.6, "highest_NQR_line_MHz": 2.26}, "P1": {"Vzz_1e21_V_per_m2": -0.36, "asymmetry": 0.19}, "P2": {"Vzz_1e21_V_per_m2": -2.55, "asymmetry": 0.05}, "O1": {"Vzz_1e21_V_per_m2": 9.65, "asymmetry": 0.05, "isotope": "17O", "quadrupole_coupling_size_MHz": 5.97, "highest_NQR_line_MHz": 1.79}, "O2": {"Vzz_1e21_V_per_m2": -2.14, "asymmetry": 0.15, "isotope": "17O", "quadrupole_coupling_size_MHz": 1.33, "highest_NQR_line_MHz": 0.396}, "O3": {"Vzz_1e21_V_per_m2": 8.94, "asymmetry": 0.72, "isotope": "17O", "quadrupole_coupling_size_MHz": 5.53, "highest_NQR_line_MHz": 1.53}, "O4": {"Vzz_1e21_V_per_m2": 8.68, "asymmetry": 0.56, "isotope": "17O", "quadrupole_coupling_size_MHz": 5.37, "highest_NQR_line_MHz": 1.53}, "O5": {"Vzz_1e21_V_per_m2": 8.35, "asymmetry": 0.82, "isotope": "17O", "quadrupole_coupling_size_MHz": 5.17, "highest_NQR_line_MHz": 1.41}, "O6": {"Vzz_1e21_V_per_m2": 8.39, "asymmetry": 0.87, "isotope": "17O", "quadrupole_coupling_size_MHz": 5.2, "highest_NQR_line_MHz": 1.4}, "O7": {"Vzz_1e21_V_per_m2": 8.13, "asymmetry": 0.57, "isotope": "17O", "quadrupole_coupling_size_MHz": 5.04, "highest_NQR_line_MHz": 1.43}}}, "ground_state": {"method": "r²SCAN+U", "program": "dft", "energy_above_hull_meV_per_atom": 0, "magnetic_order": "ferromagnetic", "kind_of_order_is_decided_in_this_method": false}, "notes_on_the_results": {"notes": ["By Löwdin's projections, V1's d orbitals hold 3.22 electrons, and dxy + dx²−y² − (dxz + dyz)/2 − dz² is +0.35, with z along the axis of Vzz; V2's d orbitals hold 3.20 electrons, and dxy + dx²−y² − (dxz + dyz)/2 − dz² is −0.51, with z along the axis of Vzz. These counts move charge from anions to cations, so they compare only between sites with like neighbours, and to about 0.03 electron. A positive imbalance makes Vzz more positive, but uneven p orbitals, which aren't counted, often outweigh it.", "Where the asymmetry is near 1, Vzz's sign and axis say little.", "The remaining notes are on the crystal's structure and ground state.", "The magnetic order is undecided, since the lowest states are too close to rank with confidence.", "The gap depends on the order: in r²SCAN+U and on the same k-points, another state, with opposed spins and no net moment, has a gap that is 0.17 eV wider.", "The electrons with a U may settle in several states, and this is the lowest that a search found in this cell."]}, "run_times": {"this_property": ["r²SCAN+U single point with electric field gradients (56 atoms, 64 k-points, spin-polarised): 2.3 min on 16 vCPUs (Intel Xeon).", "r²SCAN+U single point (56 atoms, 64 k-points, spin-polarised): 2.6 min on 16 vCPUs (AMD EPYC).", "Together these used 79 vCPU-minutes."]}}